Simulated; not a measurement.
{"formula": "BiUTiO6", "space_group": "P-31c", "property": "magnetic ground state among collinear orders", "method": {"name": "r²SCAN+U (U = 1 eV on uranium and 1.4 eV on Ti)", "program": "dft", "known_error": "On oxides and halides of Ce and uranium we have tested it on only two measured magnets, which are too few to give its error."}, "notes": ["The moments are spins alone, and a site's is that within a sphere whose radius is about 0.4 of its atom's shortest bond.", "The values with spin–orbit coupling rest on a further run, with no atom moved and the spins started along c. All the others leave it out. A small change in an actinide's spin doesn't show that the coupling matters little.", "The moments on uranium are the spins alone, without the orbital moment, which opposes the spin and is usually as large or larger. The real moments on uranium, and their order, may be quite different, or they may vanish.", "In our tests on UO₂, CeO₂ and CeF₃, the gap in r²SCAN+U was about 1 to 3 eV too narrow (against the measured gaps in Chen and Kaltsoyannis, J. Phys. Chem. C 126, 11426, 2022; Lukens et al., Chemical Science, 2023; and Itoh et al., Journal of Luminescence, 2009).", "With spin–orbit coupling a gap in r²SCAN+U is usually too narrow, so it needn't be nearer the real one than the gap without."], "caution": "Some of these results are doubtful; see the notes after them.", "structure": {"cell": {"a": 5.498, "c": 9.644}, "sites": [["Bi", "2b", 0, 0, 0], ["U", "2c", "1/3", "2/3", 0.25], ["Ti", "2d", "2/3", "1/3", 0.25], ["O", "12i", 0.0235, 0.3717, 0.6393]], "relaxed_in": "r²SCAN+U (U = 1 eV on uranium and 1.4 eV on Ti)", "starting_structure": "a calculated one from the Alexandria database"}, "values": {"magnetic_order": "ferromagnetic", "kind_of_order_is_decided_in_this_method": false, "net_moment_μB_per_formula_unit": 1.0, "magnetisation_T": 0.092, "site_moments_μB": {"U": 0.9}, "with_spin_orbit": {"sizes_of_spin_moments_μB": {"U": 0.83}, "net_spin_moment_μB_per_formula_unit": 0.93}, "without_it_on_the_same_k_points": {"sizes_of_spin_moments_μB": {"U": 0.9}, "net_spin_moment_μB_per_formula_unit": 1.0}, "list_of_orders": [{"order": "parallel spins", "energy_meV_per_magnetic_atom": 0}, {"order": "spins opposed in none of the U–U pairs at 5.50 Å and half at 5.77 Å", "energy_meV_per_magnetic_atom": 0.1}, {"order": "spins opposed in none of the U–U pairs at 5.50 Å and all at 5.77 Å", "energy_meV_per_magnetic_atom": 0.2}, {"order": "spins opposed in 2/3 of the U–U pairs at 5.50 Å and half at 5.77 Å", "energy_meV_per_magnetic_atom": 0.3}]}, "ground_state": {"method": "r²SCAN+U", "program": "dft", "energy_above_hull_meV_per_atom": 49}, "notes_on_the_results": {"notes": ["By their coarse meshes of k-points, the list's energies can be several meV off.", "The lowest orders that were compared lie within 1 meV per magnetic atom of each other, so in this method the crystal would order only below about 10 K, if at all, unless other pairs of spins couple more strongly.", "The magnetic order is undecided, since the lowest states are too close to rank with confidence. One of them has opposed spins and no net moment, and the values are for another.", "This is the lowest state found from seven collinear starts. The list's distances and energies, per U, are from rougher runs with fewer k-points, on the structure relaxed from parallel spins. The gap depends on the order: in r²SCAN+U and on the same k-points, another state, with opposed spins and no net moment, has a gap that is 0.07 eV wider. The list leaves out further states, from +0.3 up.", "The electrons with a U may settle in several states, and this is the lowest that a search found in this cell."]}}